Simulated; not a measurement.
{"formula": "ZnNiSnO4", "space_group": "Imma", "property": "effective masses", "method": {"name": "r²SCAN+U without spin–orbit coupling or phonons, as the bare bands' conductivity masses, averaged over each edge's carriers at 300 K", "program": "The DFT code and BoltzTraP2 26.3.1", "known_error": "We have no test on magnets, whose masses depend strongly on the functional and the U."}, "notes": ["A carrier's mass is the harmonic mean over directions.", "The distance to the next band is the least at one k-point, among the states within 0.1 eV of the edge.", "The moments are held in their order, which a real crystal may have lost at 300 K. Another order, even of nearly the same energy, can halve or double a heavy mass.", "Values are capped at 50 mₑ. A heavier mass is only rough, and the interpolation's noise can make it far too light.", "These masses can depend strongly on the U, and with the same U two codes differed by a quarter in one of our tests. Real carriers in such a crystal may hop as small polarons, which are left out.", "The remaining notes are on the crystal's structure and ground state.", "In our tests on oxides of divalent Mn or Ni, the gap in r²SCAN with a U was mostly too narrow, by up to 1.8 eV.", "r²SCAN+U can choose the wrong magnetic order, or give one to a crystal that really has none."], "caution": "Some of these results are doubtful; see the notes after them.", "values": {"electron_mass_mₑ": 0.28, "electron_masses_by_direction_mₑ": {"along c": 0.27, "along a": 0.28, "along b": 0.28}, "electron_density_of_states_mass_mₑ": 0.27, "effective_density_of_conduction_states_at_300_K_per_cm3": 3.6e+18, "distance_to_the_next_conduction_band_of_its_spin_eV": 2.03, "hole_mass_mₑ": 2.2, "hole_masses_by_direction_mₑ": {"along a": 0.8, "along b": 11, "along c": "over 50"}, "hole_density_of_states_mass_mₑ": 5.3, "effective_density_of_valence_states_at_300_K_per_cm3": 3.1e+20, "distance_to_the_next_valence_band_of_its_spin_eV": 0.25}, "structure": {"cell": {"a": 5.98, "b": 6.229, "c": 8.556}, "sites": [["Zn", "4e", 0, 0.25, 0.6385], ["Ni", "4c", 0.25, 0.25, 0.25], ["Sn", "4a", 0, 0, 0], ["O", "8h", 0, 0.0183, 0.2373], ["O", "8i", 0.2336, 0.25, 0.0042]], "relaxed_in": "r²SCAN+U (U = 2.4 eV on Ni)", "starting_structure": "a calculated one from the Alexandria database"}, "ground_state": {"method": "r²SCAN+U", "program": "dft", "energy_above_hull_meV_per_atom": 7, "magnetic_order": "antiferromagnetic"}, "notes_on_the_results": {"notes": ["Holes: 0.80 mₑ along a, 11.4 along b and 1400 along c, with a harmonic mean of 2.24. Their density-of-states mass, with all bands and valleys, is 5.32 mₑ. At the edge's own wavevector, the next band of its spin lies 0.32 eV lower. Among the states within 0.1 eV of the edge, that vertical distance falls to about 0.25 eV.", "The gap of these bands, 1.56 eV, is well under HSE06's, 2.61, but HSE06 can overstate the gaps of such compounds, so either may be the nearer.", "The magnetic cell is twice as large as the crystal's primitive cell. That folds the bands, so the next band can be the same one, brought from another wavevector.", "The remaining notes are on the crystal's structure and ground state.", "The crystal lies 7 meV per atom above another structure of this formula, one built by analogy with a form of ZnNiGeO₄, in space group P4_122."]}, "run_times": {"this_property": ["r²SCAN+U single point with band energies, 6 runs (28 atoms, 144 k-points, spin-polarised): from 23 s (bands at 42 k-points) to 87 s (bands at 320 k-points) on 16 vCPUs (AMD EPYC), summing to 5.7 min.", "BoltzTraP2, band interpolation and Boltzmann transport (28 atoms, 6 bands, 477 irreducible k-points): 13 s on 4 vCPUs (Intel Xeon).", "Together these used 93 vCPU-minutes."]}}